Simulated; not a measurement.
{"formula": "C21H14O2S", "space_group": "P2_1", "property": "electric field gradients and quadrupole couplings", "method": {"name": "r²SCAN+rVV10", "program": "dft", "known_error": "In our tests on 74 crystals, 83 quadrupole couplings of various elements lay typically 10% from the measured ones, and within 25% four times in five, though small ones can be far off."}, "notes": ["The gradients are for atoms at rest. Vzz is the tensor's principal value of largest size. A coupling is the size of eQVzz/h, for the isotope's tabulated quadrupole moment Q (Stone, IAEA, INDC(NDS)-0833, 2021). A site's number counts its element's sites in the structure's order.", "Our tests had no ²H. Where water or a CH₃, NH₃ or NH₄ group turns, a measured coupling is an average, and can be far smaller."], "caution": "Some of these results are doubtful; see the notes after them.", "structure": {"cell": {"a": 7.921, "b": 5.795, "c": 16.715, "beta": 97.81}, "sites": [["C", "2a", 0.0209, 0, 0.13], ["C", "2a", 0.0288, 0.7861, 0.1786], ["C", "2a", 0.1102, 0.2689, 0.5996], ["C", "2a", 0.1076, 0.225, 0.7841], ["C", "2a", 0.1425, 0.3196, 0.5232], ["C", "2a", 0.1442, 0.6192, 0.8897], ["C", "2a", 0.1566, 0.8089, 0.9412], ["C", "2a", 0.1642, 0.0552, 0.6352], ["C", "2a", 0.1904, 0.652, 0.186], ["C", "2a", 0.2263, 0.1599, 0.4781], ["C", "2a", 0.2492, 0.8969, 0.5939], ["C", "2a", 0.2577, 0.2071, 0.3986], ["C", "2a", 0.2728, 0.3528, 0.797], ["C", "2a", 0.2802, 0.9443, 0.5143], ["C", "2a", 0.2859, 0.5501, 0.8538], ["C", "2a", 0.3087, 0.9304, 0.9566], ["C", "2a", 0.339, 0.048, 0.3561], ["C", "2a", 0.3643, 0.7849, 0.4693], ["C", "2a", 0.3933, 0.8355, 0.3919], ["C", "2a", 0.4377, 0.6734, 0.8688], ["C", "2a", 0.4489, 0.8632, 0.9201], ["H", "2a", 0.0396, 0.3894, 0.6322], ["H", "2a", 0.0458, 0.8607, 0.9682], ["H", "2a", 0.1007, 0.4829, 0.4956], ["H", "2a", 0.1754, 0.5003, 0.1465], ["H", "2a", 0.2231, 0.5865, 0.2475], ["H", "2a", 0.2168, 0.3718, 0.3719], ["H", "2a", 0.2944, 0.7567, 0.1697], ["H", "2a", 0.2918, 0.7337, 0.6216], ["H", "2a", 0.317, 0.0766, 0.9971], ["H", "2a", 0.3637, 0.0853, 0.2952], ["H", "2a", 0.4065, 0.6223, 0.4971], ["H", "2a", 0.4329, 0.4595, 0.0681], ["H", "2a", 0.4608, 0.7141, 0.3584], ["H", "2a", 0.4536, 0.1191, 0.1593], ["O", "2a", 0.1508, 0.0811, 0.1083], ["O", "2a", 0.3941, 0.2934, 0.764], ["S", "2a", 0.0994, 0.9704, 0.7276]], "relaxed_in": "r²SCAN+rVV10", "starting_structure": "a measured one from the Crystallography Open Database"}, "values": {"sites": {"C1": {"Vzz_1e21_V_per_m2": 4.4, "asymmetry": 0.2}, "C2": {"Vzz_1e21_V_per_m2": 3.26, "asymmetry": 0.24}, "C3": {"Vzz_1e21_V_per_m2": 2.44, "asymmetry": 0.42}, "C4": {"Vzz_1e21_V_per_m2": -2.45, "asymmetry": 0.29}, "C5": {"Vzz_1e21_V_per_m2": 3.11, "asymmetry": 0.16}, "C6": {"Vzz_1e21_V_per_m2": 2.62, "asymmetry": 0.35}, "C7": {"Vzz_1e21_V_per_m2": 3.38, "asymmetry": 0.08}, "C8": {"Vzz_1e21_V_per_m2": -2.72, "asymmetry": 0.08}, "C9": {"Vzz_1e21_V_per_m2": 1.16, "asymmetry": 0.79}, "C10": {"Vzz_1e21_V_per_m2": 2.78, "asymmetry": 0.09}, "C11": {"Vzz_1e21_V_per_m2": 2.36, "asymmetry": 0.05}, "C12": {"Vzz_1e21_V_per_m2": 2.94, "asymmetry": 0.25}, "C13": {"Vzz_1e21_V_per_m2": 4.34, "asymmetry": 0.12}, "C14": {"Vzz_1e21_V_per_m2": 2.85, "asymmetry": 0.11}, "C15": {"Vzz_1e21_V_per_m2": 2.52, "asymmetry": 0.4}, "C16": {"Vzz_1e21_V_per_m2": 3.61, "asymmetry": 0.04}, "C17": {"Vzz_1e21_V_per_m2": 3.0, "asymmetry": 0.18}, "C18": {"Vzz_1e21_V_per_m2": 2.95, "asymmetry": 0.24}, "C19": {"Vzz_1e21_V_per_m2": 3.2, "asymmetry": 0.13}, "C20": {"Vzz_1e21_V_per_m2": 3.63, "asymmetry": 0.13}, "C21": {"Vzz_1e21_V_per_m2": 3.36, "asymmetry": 0.08}, "H1": {"Vzz_1e21_V_per_m2": 2.84, "asymmetry": 0.07, "isotope": "2H", "quadrupole_coupling_size_MHz": 0.196, "highest_NQR_line_MHz": 0.151}, "H2": {"Vzz_1e21_V_per_m2": 2.88, "asymmetry": 0.03, "isotope": "2H", "quadrupole_coupling_size_MHz": 0.199, "highest_NQR_line_MHz": 0.151}, "H3": {"Vzz_1e21_V_per_m2": 2.82, "asymmetry": 0.06, "isotope": "2H", "quadrupole_coupling_size_MHz": 0.195, "highest_NQR_line_MHz": 0.149}, "H4": {"Vzz_1e21_V_per_m2": 2.69, "asymmetry": 0.03, "isotope": "2H", "quadrupole_coupling_size_MHz": 0.186, "highest_NQR_line_MHz": 0.141}, "H5": {"Vzz_1e21_V_per_m2": 2.79, "asymmetry": 0.04, "isotope": "2H", "quadrupole_coupling_size_MHz": 0.193, "highest_NQR_line_MHz": 0.146}, "H6": {"Vzz_1e21_V_per_m2": 2.86, "asymmetry": 0.07, "isotope": "2H", "quadrupole_coupling_size_MHz": 0.198, "highest_NQR_line_MHz": 0.152}, "H7": {"Vzz_1e21_V_per_m2": 2.79, "asymmetry": 0.03, "isotope": "2H", "quadrupole_coupling_size_MHz": 0.193, "highest_NQR_line_MHz": 0.146}, "H8": {"Vzz_1e21_V_per_m2": 2.83, "asymmetry": 0.08, "isotope": "2H", "quadrupole_coupling_size_MHz": 0.196, "highest_NQR_line_MHz": 0.151}, "H9": {"Vzz_1e21_V_per_m2": 2.87, "asymmetry": 0.04, "isotope": "2H", "quadrupole_coupling_size_MHz": 0.198, "highest_NQR_line_MHz": 0.151}, "H10": {"Vzz_1e21_V_per_m2": 2.9, "asymmetry": 0.05, "isotope": "2H", "quadrupole_coupling_size_MHz": 0.2, "highest_NQR_line_MHz": 0.153}, "H11": {"Vzz_1e21_V_per_m2": 2.83, "asymmetry": 0.06, "isotope": "2H", "quadrupole_coupling_size_MHz": 0.196, "highest_NQR_line_MHz": 0.15}, "H12": {"Vzz_1e21_V_per_m2": 2.86, "asymmetry": 0.05, "isotope": "2H", "quadrupole_coupling_size_MHz": 0.197, "highest_NQR_line_MHz": 0.15}, "H13": {"Vzz_1e21_V_per_m2": 2.83, "asymmetry": 0.05, "isotope": "2H", "quadrupole_coupling_size_MHz": 0.196, "highest_NQR_line_MHz": 0.149}, "H14": {"Vzz_1e21_V_per_m2": 2.84, "asymmetry": 0.04, "isotope": "2H", "quadrupole_coupling_size_MHz": 0.196, "highest_NQR_line_MHz": 0.149}, "O1": {"Vzz_1e21_V_per_m2": -18.1, "asymmetry": 0.25, "Vzz_axis": "at 89° to its shortest bond (to C)", "isotope": "17O", "quadrupole_coupling_size_MHz": 11.2, "highest_NQR_line_MHz": 3.32}, "O2": {"Vzz_1e21_V_per_m2": -18.5, "asymmetry": 0.33, "Vzz_axis": "at 90° to its shortest bond (to C)", "isotope": "17O", "quadrupole_coupling_size_MHz": 11.5, "highest_NQR_line_MHz": 3.37}, "S": {"Vzz_1e21_V_per_m2": -22.1, "asymmetry": 0.8, "isotope": "33S", "quadrupole_coupling_size_MHz": 37.1, "highest_NQR_line_MHz": 20.5}}}, "ground_state": {"method": "r²SCAN+rVV10", "program": "dft", "energy_above_hull_meV_per_atom": 199, "magnetic_order": "none"}, "notes_on_the_results": {"notes": ["By Löwdin's projections, O1's p orbital along the axis of Vzz holds 1.86 electrons, and the two across it 1.43 each on average; O2's p orbital along the axis of Vzz holds 1.85 electrons, and the two across it 1.42 each on average. These counts move charge from anions to cations, so they compare only between sites with like neighbours, and to about 0.03 electron. In our tests such counts followed large changes of a gradient, but not always those of about 10%.", "Where the asymmetry is near 1, Vzz's sign and axis say little.", "The remaining notes are on the crystal's structure and ground state.", "In our tests on crystals of molecules, so narrow a gap in r²SCAN+rVV10 was typically 25 to 40% narrower than HSE06's, which may itself be too narrow."]}, "run_times": {"this_property": ["r²SCAN+rVV10 single point with electric field gradients (76 atoms, 60 k-points): 46 s on 16 vCPUs (Intel Xeon).", "r²SCAN+rVV10 single point (76 atoms, 60 k-points): 94 s on 16 vCPUs (Intel Xeon).", "Together these used 37 vCPU-minutes."]}}